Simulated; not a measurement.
{"formula": "Cs2TeBr6", "space_group": "Fm-3m", "property": "infrared spectrum", "method": {"name": "r²SCAN+rVV10, from the harmonic vibrations at Γ and the Born charges, with the response to a field in r²SCAN", "program": "dft", "known_error": "In our tests of r²SCAN on 200 measured infrared and Raman lines of 41 crystals, half of the frequencies were within 1.6% and nine in ten within 7%, soft ones worst, but no intensity was compared with a measurement."}, "notes": ["By symmetry, the optical modes are A1g + Eg + 2T2g, seen in Raman spectra alone; 3T1u, seen in infrared spectra alone; and T1g + T2u, seen in neither.", "Only a few kinds of bond are examined in naming a mode's motion, so it may also stretch others.", "The lines are at their harmonic, transverse frequencies. Stability away from Γ wasn't calculated. Intensities are areas, averaged over directions and for a mole of the formula as it's written. A relative one has the largest as 100, and is null where symmetry forbids the line. Only the main shares of the kinetic energy are given.", "The values leave out spin–orbit coupling.", "The remaining notes are on the crystal's structure and ground state.", "The gap of a halide in r²SCAN+rVV10 is typically 25 to 35% too narrow, by our tests."], "values": {"infrared_active_lines": 3, "strongest_line_cm-1": 190, "its_intensity_km_per_mol": 890, "total_intensity_km_per_mol": 998, "highest_polar_longitudinal_frequency_cm-1": 220, "lines": [{"frequency_cm-1": 35, "symmetry": "T1g", "relative_intensity": null, "raman_active": false, "kinetic_energy": "Br 100%", "motion": "turns TeBr₆ groups"}, {"frequency_cm-1": 46, "symmetry": "T2g", "relative_intensity": null, "raman_active": true, "kinetic_energy": "Cs 93%"}, {"frequency_cm-1": 54, "symmetry": "T1u", "relative_intensity": 12, "raman_active": false, "kinetic_energy": "Cs 66%, Br 23%"}, {"frequency_cm-1": 67, "symmetry": "T2u", "relative_intensity": null, "raman_active": false, "kinetic_energy": "Br 100%", "motion": "bends TeBr₆ groups"}, {"frequency_cm-1": 88, "symmetry": "T1u", "relative_intensity": 0, "raman_active": false, "kinetic_energy": "Br 87%", "motion": "bends TeBr₆ groups"}, {"frequency_cm-1": 91, "symmetry": "T2g", "relative_intensity": null, "raman_active": true, "kinetic_energy": "Br 93%", "motion": "bends TeBr₆ groups"}, {"frequency_cm-1": 148, "symmetry": "Eg", "relative_intensity": null, "raman_active": true, "kinetic_energy": "Br 100%", "motion": "stretches Te–Br antisymmetrically"}, {"frequency_cm-1": 176, "symmetry": "A1g", "relative_intensity": null, "raman_active": true, "kinetic_energy": "Br 100%", "motion": "stretches Te–Br symmetrically"}, {"frequency_cm-1": 190, "symmetry": "T1u", "relative_intensity": 100, "raman_active": false, "kinetic_energy": "Te 65%, Br 35%", "motion": "stretches Te–Br antisymmetrically"}]}, "structure": {"cell": {"a": 10.866}, "sites": [["Cs", "8c", 0.25, 0.25, 0.25], ["Te", "4a", 0, 0, 0], ["Br", "24e", 0.2499, 0, 0]], "relaxed_in": "r²SCAN+rVV10", "starting_structure": "a measured one from the Crystallography Open Database"}, "ground_state": {"method": "r²SCAN+rVV10", "program": "dft", "energy_above_hull_meV_per_atom": 0, "magnetic_order": "none"}, "notes_on_the_results": {"notes": ["The Born charges, as means over directions and each element's atoms, are 1.31 for Cs, 4.39 for Te and −1.17 for Br. A line's dipole needn't follow from the mean Born charges, since their principal values run from −2.45 to −0.53 for Br. A flat surface's strongest phonon polariton, at which the permittivity is −1, lies at 214 cm⁻¹."]}, "run_times": {"this_property": ["r²SCAN+rVV10 finite-difference Γ-point phonons with their ground state (9 atoms, 4×4×4 k-mesh): 26 s on 16 vCPUs (AMD EPYC).", "r²SCAN DFPT permittivity and Born charges with their ground state (9 atoms, 4×4×4 k-mesh, further k-points of its own for the field's response): 11 s on 16 vCPUs (AMD EPYC).", "Together these used 9.9 vCPU-minutes."]}}